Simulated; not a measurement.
{"formula": "Ba2FeScO5", "space_group": "Cmc2_1", "property": "relaxed structure and formation energy", "method": {"name": "r²SCAN+U (U = 2.5 eV on Fe)", "program": "dft", "known_error": "On oxides and halides with a U in our tests, it missed measured formation enthalpies by 0.03 eV per atom and volumes by 1% on average. Its competing phases and elements may have used any of our builds. Put on one zero, their energies agreed within 0.13 meV per atom in nine of ten, but about one magnetic run in fifty ended in another state."}, "notes": ["A learned potential took the relaxation's first steps, and DFT finished it. No distortion of lower symmetry was looked for, except any that an order of spins or orbitals brings, so the crystal may be unstable against one.", "The hull is built from a list of measured and predicted phases of these elements, in the same method. Most of those were relaxed by a learned potential and then loosely by DFT, which in a few left the potential's cell as it was.", "The energies of the metals with a U, and of O₂, F₂ and Cl₂, each have a shift that is fitted to measured formation enthalpies.", "A label such as Ba1 counts that element's sites, in the structure's order.", "The formation energy is relative to bcc Ba, Fe's fitted energy, hcp Sc (ferromagnetic in r²SCAN, unlike the real metal; the moments lower that metal by about 40 meV per Sc atom) and O₂'s fitted energy.", "Its gap is called direct or indirect in the zone of the magnetic cell, which is twice as large as the crystal's primitive cell and folds its bands.", "In our tests on oxides, the gap in r²SCAN with a U missed measured ones by 0.5 eV on average, and was about as often too wide as too narrow.", "r²SCAN+U can choose the wrong magnetic order, or give one to a crystal that really has none."], "structure": {"cell": {"a": 3.41, "b": 15.063, "c": 10.942}, "sites": [["Ba", "4a", 0, 0.1125, 0], ["Ba", "4a", 0, 0.1338, 0.3665], ["Fe", "4a", 0, 0.4422, 0.2329], ["Sc", "4a", 0, 0.2118, 0.6563], ["O", "4a", 0, 0.0541, 0.6538], ["O", "4a", 0, 0.2891, 0.0378], ["O", "4a", 0, 0.3198, 0.2857], ["O", "4a", 0, 0.3406, 0.6777], ["O", "4a", 0, 0.499, 0.3814]], "relaxed_in": "r²SCAN+U (U = 2.5 eV on Fe)", "before_relaxation": {"source": "a calculated one from the Alexandria database", "space_group": "Cmc2_1", "cell": {"a": 3.464, "b": 15.221, "c": 11.068}, "sites": [["Ba", "4a", 0, 0.1127, 0], ["Ba", "4a", 0, 0.1337, 0.3657], ["Fe", "4a", 0, 0.4409, 0.2329], ["Sc", "4a", 0, 0.2124, 0.6549], ["O", "4a", 0, 0.0544, 0.6522], ["O", "4a", 0, 0.2894, 0.0377], ["O", "4a", 0, 0.3191, 0.2855], ["O", "4a", 0, 0.3405, 0.6766], ["O", "4a", 0, 0.4988, 0.3802]]}}, "values": {"formation_energy_eV_per_atom": -2.877, "energy_above_hull_meV_per_atom": 93, "band_gap_eV": 3.2, "gap_is_direct": false, "least_direct_gap_eV": 3.22, "density_g_per_cm3": 5.38, "volume_Å3_per_atom": 15.61, "magnetic_order": "antiferromagnetic", "kind_of_order_is_decided_in_this_method": true, "net_moment_μB_per_formula_unit": 0.0, "dimensions_of_bonding": 3, "is_polar": true, "nearest_neighbours_Å": {"Fe–O": 1.84, "Sc–O": 1.95, "Ba–O": 2.66}, "neighbours": {"Ba1": "8 O at 2.68 to 3.07 Å", "Ba2": "8 O (7 at 2.66 to 2.94 and 1 at 3.36 Å) [1 more O at 3.66 Å]", "Fe": "4 O (1 at 1.84, 2 at 1.91 and 1 at 1.93 Å) [FeO₄, with angles of 99, 100, 113 and 126°]", "Sc": "6 O at 1.95 to 2.38 Å [ScO₆ octahedron, uneven bonds, angles 77 to 105°]", "O1": "2 Fe at 1.91 Å (126° apart), 1 Sc at 2.38 Å and 2 Ba at 3.02 and 3.36 Å", "O2": "2 Sc at 2.14 Å (105° apart) and 3 Ba (1 at 2.69 and 2 at 2.79 Å)", "O3": "1 Fe at 1.93 Å, 2 Sc at 2.27 Å and 3 Ba (1 at 2.94 and 2 at 3.07 Å)", "O4": "1 Sc at 1.95 Å and 4 Ba (2 at 2.68 and 2 at 2.71 Å)", "O5": "1 Fe at 1.84 Å and 4 Ba (2 at 2.66 and 2 at 2.72 Å)"}, "shortest_distances_of_other_pairs_Å": {"Fe–Sc": 3.0, "Ba–Sc": 3.38, "Ba–Ba": 3.41, "Fe–Fe": 3.41, "Sc–Sc": 3.41, "Ba–Fe": 3.48}, "lowest_mixture_of_other_formulas": [{"formula": "Ba3Sc4O9", "space_group": "R-3", "share_of_atoms": 0.444, "formation_energy_eV_per_atom": -3.605, "structure_is_by_analogy": true}, {"formula": "Ba3Fe2O6", "space_group": "I4/mmm", "share_of_atoms": 0.306, "formation_energy_eV_per_atom": -2.464, "structure_is_by_analogy": true}, {"formula": "Ba2Fe2O5", "space_group": "P2_1/c", "share_of_atoms": 0.25, "formation_energy_eV_per_atom": -2.365, "structure_is_from": "the Materials Project"}], "energy_above_that_mixture_meV_per_atom": 69}, "notes_on_the_results": {"notes": ["Through its 8 O, Ba1 shares faces with 3 Ba, edges with 3 Ba, 2 Fe and 3 Sc, and corners with 4 Ba, 2 Fe and 3 Sc. Through its 8 O, Ba2 shares faces with 3 Ba and 1 Sc, edges with 3 Ba and 2 Sc, and corners with 4 Ba, 5 Fe and 2 Sc. Through its 4 O, Fe shares edges with 2 Ba and 2 Sc, and corners with 7 Ba and 2 Fe (Fe–O–Fe 126°). Through its 6 O, Sc shares a face with 1 Ba, edges with 5 Ba, 2 Fe and 2 Sc, and corners with 5 Ba.", "The crystal lies 93 meV per atom above another structure of this formula, one built by analogy with a form of Ba₂YFeO₅, in space group P2_1/m. That structure has a formation energy of −2.970 eV per atom and 15.5 Å³ per atom, and is listed with 18 atoms in its primitive cell. On its own mesh of k-points, that structure's gap is 3.0 eV in r²SCAN+U (a full calculation may find another magnetic order, and a gap that differs by about 1 eV).", "Occupations of the d shells' natural orbitals, out of 1 for each spin, with U = 2.5 eV on Fe: Fe, majority 1.00 × 2, 0.99 × 3 and minority 0.25, 0.24, 0.20, 0.14, 0.12."]}, "run_times": {"relaxation_and_ground_state": ["The learned potential PET-OMat, first guess at the structure, which DFT may not use (18 atoms): 11 s on 4 vCPUs (Intel Xeon).", "r²SCAN+U single point, 7 runs (18 atoms): from 14 s (40 k-points, light settings) to 26 s (40 k-points, spin-polarised, light settings) on 4 vCPUs (AMD EPYC), summing to 2.7 min.", "r²SCAN+U single point, 12 runs (spin-polarised): from 14 s (36 atoms, 30 k-points, light settings) to 90 s (72 atoms, 36 k-points, light settings) on 16 vCPUs (AMD EPYC), summing to 6.8 min.", "r²SCAN+U relaxation, 2 runs (spin-polarised): 24 s (18 atoms, 40 k-points, 7 steps) and 47 s (36 atoms, 20 k-points, 6 steps) on 16 vCPUs (AMD EPYC).", "r²SCAN+U single point with band energies, 2 runs (36 atoms, 72 k-points, spin-polarised): 94 s (bands at 31 k-points) and 3.3 min (bands at 75 k-points) on 16 vCPUs (AMD EPYC).", "Together these used 3.6 vCPU-hours."]}}